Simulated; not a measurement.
{"formula": "Hg2P3Cl", "space_group": "C2/c", "property": "orbital make-up of the electronic states", "method": {"name": "r²SCAN, with Löwdin's projections of the states", "program": "our DFT code", "known_error": "In our tests on 61 crystals, our DFT code and VASP agreed within 0.05 eV on a centre and 1 point on a share nine times in ten, but another choice of orbitals often changes a share by 10 to 60% of itself, and typically moves a centre by 0.1 eV, or by 0.3 for an early metal's d and 0.7 for a metal's p."}, "notes": ["Our DFT code projects the states on free atoms' orbitals, made orthogonal by Löwdin's method, and our own script averages over energy, so counts and shares are approximate.", "A shell's centre is the mean energy of the middle 80% of its filled states, over all its element's atoms, and its marks are the means around their 10% and 90% points. Its count includes its share of the bonds, so a formally empty shell has one too.", "Energies are from the valence-band top, and states are counted down to −17 eV. A shell may have gaps between its marks, so its centre is a mean and needn't be a level. Weight in a distant band can pull a mark far out, and the centre too.", "The shares of the highest filled and the lowest empty state are means over any states that are degenerate with them. Those within 0.3 eV can differ, since a flatter band nearby can outweigh that state.", "These states are calculated without spin–orbit coupling, which would split Hg 5d.", "The remaining notes are on the crystal's structure and ground state.", "The gap in r²SCAN is typically 20 to 30% too narrow, by our tests."], "caution": "Some of these results are doubtful; see the notes after them.", "structure": {"cell": {"a": 7.902, "b": 8.888, "c": 7.697, "beta": 97.99}, "sites": [["Hg", "8f", 0.2238, 0.1352, 0.1673], ["P", "4e", 0, 0.306, 0.25], ["P", "8f", 0.117, 0.4426, 0.4736], ["Cl", "4e", 0, 0.8722, 0.25]], "relaxed_in": "r²SCAN", "starting_structure": "a calculated one from the Materials Project"}, "values": {"filled_shells": {"Hg 5d": {"electrons_per_atom": 9.9, "centre_eV": -6.75, "lower_mark_eV": -7.6, "upper_mark_eV": -5.7}, "P 3p": {"electrons_per_atom": 3.6, "centre_eV": null, "lower_mark_eV": null, "upper_mark_eV": -0.8}, "Cl 3p": {"electrons_per_atom": 5.7, "centre_eV": -2.27, "lower_mark_eV": -4.4, "upper_mark_eV": -1.2}}, "shares_within_0.3_eV_of_the_valence_band_top_percent": {"P 3p": 73, "Cl 3p": 6, "Hg 5d": 3, "the rest": 18}, "shares_within_0.3_eV_of_the_conduction_band_bottom_percent": {"P 3p": 40, "Cl 3p": 3, "Hg 5d": 2, "the rest": 55}, "shares_of_the_highest_filled_state_percent": {"P 3p": 78, "Cl 3p": 3, "Hg 5d": 3, "the rest": 16}, "shares_of_the_lowest_empty_state_percent": {"P 3p": 43, "Hg 5d": 2, "Cl 3p": 1, "the rest": 54}}, "ground_state": {"method": "r²SCAN", "program": "our DFT code", "energy_above_hull_meV_per_atom": 0, "magnetic_order": "none"}, "notes_on_the_results": {"notes": ["Part of P 3p lies far down, among the s bands, which pull its lower mark down to −9.1 eV, and can pull its centre too, which comes out at −3.82 eV, so neither is given as a value.", "The rest of the states lies in shells that aren't named, such as most elements' outer s, or in no orbital, as between the atoms. At the conduction-band bottom it is so large that the named shells are a poor description. Most metals' empty p shells aren't projected on, so their neighbours' counts and shares take in part of that weight."]}, "run_times": {"this_property": ["Our DFT code, r²SCAN single point with density of states (12 atoms, 100 k-points, 800-point k-mesh for the density of states): 24 s on 16 vCPUs (AMD EPYC)."]}}